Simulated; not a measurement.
{"formula": "LuNiC2", "space_group": "Amm2", "property": "relaxed structure and ground state", "method": {"name": "BEEF-vdW", "program": "VASP 6.6.1", "in_general": "The crystal is relaxed with density functional theory in VASP, a plane-wave PAW code, using BEEF-vdW, a nonlocal van der Waals functional that was trained on molecules, solids and surfaces, with spin. DFT starts from a learned potential's guess (PET-MAD or PET-OMat) where that lies near the starting structure, and from the starting structure too where the guess goes far. A few collinear magnetic orders are tried wherever a moment survives, and the relaxation keeps the starting symmetry unless such an order lowers it. All this is at 0 K, for perfectly ordered crystals, without zero-point energy, spin–orbit coupling or a Hubbard U. VASP gives the energies, forces and stresses, and our own optimiser moves the atoms and the cell, with the stress corrected for the finite cutoff."}, "values": {"volume_Å3_per_atom": 11.75, "density_g_per_cm3": 9.1, "formation_energy_eV_per_atom": -0.274, "band_gap_eV": 0.0, "magnetic_order": "none"}, "structure": {"cell": {"a": 3.478, "b": 4.502, "c": 6.004}, "sites": [["Lu", "2a", 0, 0, 0], ["Ni", "2b", 0.5, 0, 0.3885], ["C", "4e", 0.5, 0.1524, 0.6992]], "relaxed_in": "BEEF-vdW", "starting_structure": "a calculated one from the Materials Project", "before_relaxation": {"space_group": "Amm2", "cell": {"a": 3.448, "b": 4.457, "c": 5.914}, "sites": [["Lu", "2a", 0, 0, 0], ["Ni", "2b", 0.5, 0, 0.3907], ["C", "4e", 0.5, 0.1541, 0.7007]]}}, "notes_on_the_results": {"notes": ["Relaxed LuNiC₂: space group Amm2, 4 atoms in the primitive cell, 11.75 Å³ per atom, 9.10 g/cm³", "Neighbours: Lu has 8 C (4 at 2.60 and 4 at 2.63 Å) and 6 Ni (2 at 2.91 and 4 at 2.92 Å). Ni has 4 C (2 at 1.93 and 2 at 1.99 Å) and 6 Lu (2 at 2.91 and 4 at 2.92 Å). C has 1 C at 1.37 Å, 2 Ni at 1.93 and 1.99 Å and 4 Lu (2 at 2.60 and 2 at 2.63 Å). The shortest Lu–Lu distance is 3.48 Å and Ni–Ni 3.48 Å.", "Formation energy: −0.274 eV per atom, from hcp Lu (space group P6_3/mmc), ferromagnetic fcc Ni (space group Fm-3m) and graphite (space group P6_3/mmc).", "Magnetism: no moments. No lower state came from starting with parallel spins.", "Band gap (BEEF-vdW): none, so it is a metal. The density of states at the Fermi level, averaged over about 0.1 eV, is 0.27 per eV per atom."]}, "run_times": {"this_calculation": ["VASP, BEEF-vdW single point, 3 runs (4 atoms, light settings): from 30 s (90 k-points, spin-polarised) to 71 s (490 k-points, spin-polarised) on 16 vCPUs, summing to 2.3 min.", "The learned potential PET-OMat, finite-difference Hessian to precondition DFT's relaxation, 2 runs (4 atoms): 11 to 12 s each on 4 vCPUs (AMD EPYC).", "VASP, BEEF-vdW relaxation, 2 runs (4 atoms): 1.9 min (448 k-points, 4 steps) and 4.7 min (2,352 k-points, 3 steps) on 16 vCPUs (Intel Xeon).", "VASP, BEEF-vdW single point with band energies (4 atoms, 972 k-points, bands at 386 k-points): 67 s on 16 vCPUs (AMD EPYC).", "Together these used 2.7 vCPU-hours."]}}